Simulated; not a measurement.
{"formula": "La2MoO5", "space_group": "I4/m", "property": "a calculation that gave no result", "of": {"calculation": "a fit to the energies of spin orders", "settings": {"transition": "Néel"}}, "method": {"name": "a fit to the energies of spin orders, for the crystal as relaxed in r²SCAN+U (U = 2.7 eV on Mo)", "program": "The DFT code for the ground state"}, "notes": ["Those differ slightly, which adds to the error of any difference between the runs, and can by itself fail a check.", "The remaining notes are on the crystal's structure and ground state.", "The gap in r²SCAN+U may be too narrow, but a U on Mo or W can also open a gap in a crystal that is really a metal.", "r²SCAN+U can choose the wrong magnetic order, or give one to a crystal that really has none.", "A U can give moments to a compound with one d electron that really has none, as it does the metal SrVO₃, and VO₂, whose ions really pair."], "caution": "The crystal's structure or ground state is in some doubt; see the notes after the results.", "structure": {"cell": {"a": 8.944, "c": 6.094}, "sites": [["La", "8h", 0.109, 0.321, 0], ["Mo", "4e", 0, 0, 0.2985], ["O", "4d", 0, 0.5, 0.25], ["O", "16i", 0.0936, 0.8122, 0.2342]], "relaxed_in": "r²SCAN+U (U = 2.7 eV on Mo)", "starting_structure": "a calculated one from the Open Quantum Materials Database"}, "ground_state": {"method": "r²SCAN+U", "program": "dft", "energy_above_hull_meV_per_atom": 97, "magnetic_order": "antiferromagnetic"}, "notes_on_the_results": {"notes": ["The calculation in r²SCAN+U (U = 2.7 eV on Mo) gave no ordering temperature. The couplings were to be fitted to the energies of collinear orders. 12 runs were made, in cells of up to 32 atoms, of which 3 are left out, for moments that changed their sizes or directions. The k-meshes have 24 to 45 points. That leaves too few to fix the couplings, so there are no values. Spins that turn over or change size with their order don't follow a Heisenberg model.", "The remaining notes are on the crystal's structure and ground state.", "A U works against bonds between atoms of Mo or W, and favours moments in their place: in our tests with r²SCAN, it removed the pairs of MoO₂'s measured structure, and took the real La₂Mo₂O₇ from 9 to 67 meV per atom above the hull. This crystal has such bonds, so its energy above the hull is probably too high. Here such atoms have moments and lie near enough to bond, so those moments, the structure and any gap may be false."]}, "run_times": {"this_calculation": ["r²SCAN+U single point, 6 runs (32 atoms, 24 k-points, spin-polarised): 11 to 16 s each on 16 vCPUs (AMD EPYC), summing to 84 s.", "r²SCAN+U single point, 5 runs (spin-polarised): from 12 s (16 atoms, 45 k-points) to 34 s (32 atoms, 24 k-points) on 4 vCPUs (AMD EPYC), summing to 2.3 min.", "r²SCAN+U single point, 2 runs (16 atoms, 45 k-points, spin-polarised): 75 to 80 s each on 4 vCPUs (AMD EPYC).", "r²SCAN+U single point (32 atoms, 24 k-points, spin-polarised): 91 s on 16 vCPUs (AMD EPYC).", "Together these used 66 vCPU-minutes."]}}